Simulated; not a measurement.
{"formula": "SrCuSF", "space_group": "P4/nmm", "property": "band gap under pressure", "method": {"name": "r²SCAN, from cells of slightly less and more volume with the shape and atoms relaxed, at 0 K", "program": "dft", "known_error": "In our tests of r²SCAN on nine mostly stiff crystals without moments, the gap's dE/d ln V was on average 1.0 eV from the measured one and its dE/dP 7 meV per GPa, though a soft crystal's error per GPa can be many times that."}, "notes": ["The remaining notes are on the crystal's structure and ground state.", "r²SCAN puts Cu's and Ag's filled d levels too high, so such a compound's gap is typically 0.6 to 1.1 eV too narrow, and can close."], "values": {"gap_slope_with_pressure_meV_per_GPa": 73.8, "gap_slope_with_log_volume_eV": -5.47, "least_direct_gap_slope_with_log_volume_eV": -5.47, "hydrostatic_bulk_modulus_GPa": 74.1}, "structure": {"origin_choice": 2, "cell": {"a": 3.935, "c": 8.663}, "sites": [["Sr", "2c", 0.25, 0.25, 0.3308], ["Cu", "2a", 0.75, 0.25, 0], ["S", "2c", 0.25, 0.25, 0.8396], ["F", "2b", 0.75, 0.25, 0.5]], "relaxed_in": "r²SCAN", "starting_structure": "a calculated one from the Materials Project"}, "ground_state": {"method": "r²SCAN", "program": "dft", "energy_above_hull_meV_per_atom": 0, "band_gap_eV": 2.04, "magnetic_order": "none"}, "notes_on_the_results": {"notes": ["With 2% less and more volume (steps of 0.02 in ln V), and the shape and atoms relaxed, the pressure changes by +1.55 and −1.41 GPa, which is a bulk modulus of 74.1 GPa. Each 1% of volume changes a by 0.30% and c by 0.40%.", "The r²SCAN gap changes by +110 meV when squeezed and by −109 meV when stretched, so dE/d ln V is −5.47 eV and dE/dP is 73.8 meV per GPa.", "The gap stays direct, so the least direct gap has nearly the same slope."]}, "run_times": {"this_property": ["r²SCAN relaxation in a fixed cell, 5 runs (8 atoms, 294 k-points): from 10 s (1 step) to 34 s (4 steps) on 4 vCPUs (AMD EPYC), summing to 1.8 min.", "r²SCAN single point with band energies, 3 runs (8 atoms, 64 k-points, bands at 24 k-points): 6 s each on 4 vCPUs (AMD EPYC), summing to 18 s.", "Together these used 8.5 vCPU-minutes."]}}